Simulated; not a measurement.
{"formula": "CsK2Ho(PO4)2", "space_group": "P-3m1", "property": "point defect", "of": {"defect": "Mg on Ho's site"}, "method": {"name": "HSE06 supercell at one k-point, with the atoms held where r²SCAN left them after a search in PBEsol, and corrected for its size", "program": "VASP 6.6.1, with our DFT code for the band gap and the permittivities, and pydefect 0.10.1 for the correction", "known_error": "Only two deep acceptors' levels were checked, which were 0.06 and 0.13 eV deeper than measured; it binds localised holes less deeply than our study in r²SCAN, by up to 2 eV in the widest gaps."}, "notes": ["Charges from +1 to −1 were calculated, in a supercell of 56 atoms whose images lie 9.8 Å apart. There, at one mean-value k-point, away from Γ, VASP relaxed seven defect structures with PBEsol, and then, with r²SCAN, the best at each charge that the defect held. A relaxation stops, often at its first step in the second functional, once it is predicted to gain under 4 meV more in the first or 8 meV in the second, and that gain is counted. One that runs out of steps may have up to 50 meV left. The size correction (after Kumagai and Oba) uses a static permittivity of 8.0 to 8.7 by axis.", "Only the nearest neighbours are listed, so longer bonds may be left out.", "The remaining notes are on the crystal's structure and ground state.", "Ho is calculated as trivalent, with its 4f electrons held in the core, so their moment and levels are left out. Its PAW file is pslibrary's, regenerated with an added f projector that was set by agreement with VASP.", "The gap in r²SCAN is usually too narrow, but the 4f levels that are left out, above all Pr's and Tb's, can really lie inside a wide gap, and make the real one narrower still."], "caution": "Some of these results are doubtful; see the notes after them.", "structure": {"cell": {"a": 5.651, "c": 7.955}, "sites": [["Cs", "1a", 0, 0, 0], ["K", "2d", "1/3", "2/3", 0.254], ["Ho", "1b", 0, 0, 0.5], ["P", "2d", "1/3", "2/3", 0.7313], ["O", "2d", "1/3", "2/3", 0.9214], ["O", "6i", 0.1849, 0.8151, 0.6624]], "relaxed_in": "r²SCAN", "starting_structure": "a measured one from the Crystallography Open Database"}, "values": {"host_band_gap_eV": 6.8, "stable_charges": [0, -1], "further_charges_may_be_stable": true, "transition_levels": [{"charges": "0/-1", "above_valence_band_eV": 0.81, "below_conduction_band_eV": 5.99}]}, "ground_state": {"method": "r²SCAN", "program": "our DFT code", "energy_above_hull_meV_per_atom": 0, "magnetic_order_without_4f_moments": "none"}, "notes_on_the_results": {"notes": ["VASP then ran HSE06 on two of the defect's structures and on the perfect cell, with the atoms held. Those are the states that were stable in r²SCAN or might become so, and the hybrid hasn't tested any other charge. The valence-band top is the perfect cell's highest level, moved by r²SCAN's step from its k-point to the true top, and the gap of 6.8 eV is HSE06's by our DFT code. The 4f electrons of Ho are held in the core, so any band edge, level or trapping that they would bring is left out.", "As the Fermi level rises through the gap, the defect's charge goes from 0 to −1. (0/−1) lies 0.81 eV above the valence-band top and 5.99 eV below the conduction-band bottom. No positive state was found to be stable in the gap (but no starting structure put a second hole into the first one's distortion).", "Counting from the valence-band top, the study from r²SCAN's energies, in the same gap, has (0/−1) at 1.81 eV. That study's energy at a charge of 0 isn't plain r²SCAN's, whose self-interaction tends to spread a carrier. The trapped hole's energy is taken from its orbital, as calculated in the same structure without that carrier.", "At a charge of −1, it has 6 O at 2.16 Å, where Ho had 6 O at 2.22 Å. At a charge of 0, with one unpaired electron and 87% of the atoms' spin on two O, it has 6 O at 2.05 to 2.41 Å, where Ho had 6 O at 2.22 Å.", "With self-interaction taken out, the study in r²SCAN traps a hole 1.81 eV from the valence-band top, at a charge of 0. Methods can differ by half an eV or more on such a carrier, even on one structure.", "HSE06 often makes so wide a gap too narrow, by a few tenths of an eV or, in the widest, by over 2 eV, so levels may lie further from one edge or both than is given, and one just inside the true gap may be missed."]}, "run_times": {"this_property": ["Our DFT code, r²SCAN single point (14 atoms, 48 k-points): 7 s on 4 vCPUs (AMD EPYC).", "Our DFT code, HSE06 single point with band energies (14 atoms, 36 k-points, bands at 1 k-point): 33 s on 16 vCPUs (AMD EPYC).", "Our DFT code, r²SCAN single point with band energies (14 atoms, 100 k-points, bands at 4 k-points): 12 s on 4 vCPUs (AMD EPYC).", "Our DFT code, r²SCAN DFPT Γ-point phonons, permittivity and Born charges with their ground state (14 atoms, 48 k-points): 2.5 min on 16 vCPUs (AMD EPYC).", "pydefect, finite-size charge corrections, 11 runs: 2 to 3 s each on 4 vCPUs, summing to 25 s.", "Its runs, timed or not, include those on the perfect crystal, and the semilocal search for the defect's structures."]}}